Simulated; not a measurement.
{"material": "HfO2 with P on 12.5% of the cation sites and compensating vacancies on 3.12% of the cation sites, stress-free", "wanted": "its permittivity, stiffness and piezoelectric constants", "series": ["Fluorite oxides with 4 P on cation sites and 1 cation vacancy, in a cell of 32 formula units, stress-free: the host changes", "HfO2 with 4 X on cation sites and 1 cation vacancy, in a cell of 32 formula units, stress-free: the element X changes"], "method": "Plane-wave PAW DFT in our DFT code, at 0 K, in a neutral periodic cell of 32 formula units, Hf27P4O64, with a smooth cutoff centred at 570 eV (510 in HSE06). Structures were searched with the learned potential PET-MAD, and relaxed on the forces of r²SCAN+rVV10. The cations are in one fixed quasi-random arrangement. Vacancies and guest anions are on the lowest sites that a search of each stress-free phase found. The search for the tetragonal phase leans against forms in which Hf and Zr lose their eighth bond, so such a form can lie lower. The cell's edges are relaxed and its angles held, but for the monoclinic one. Values in r²SCAN, PBEsol, LDA and HSE06 are each relaxed again in that functional, on its own lattice. Gaps are between the last filled and the first empty level on four k-points that include Γ, after a search for lower electronic states. Optical permittivities and Born charges are by perturbation theory, on k-points that our DFT code refines. The ions' harmonic response, the stiffness and the Berry phases are by finite differences on the k-point (¼, ¼, ¼), and in HSE06 on those four points.", "definitions": "Permittivities are relative and at fixed strain, stiffnesses are at fixed field, and piezoelectric constants are the proper ones. All are those of one domain, with no part from moving walls, hopping defects or a change of phase. Axes 1, 2 and 3 are x, y and z, which lie along or near each cell's a, b and c. In the polar phase a is the long axis, and c points along the polarisation as counted from the fluorite structure. The tetragonal phase has a cell like the fluorite's, and its fourfold axis is that of its largest shift, which is usually a. d33f is along c, with the plane across it clamped. A mean is a third of the trace. The effective polar frequency is that at which one vibration with all the Born charges' strength would give the ions' part of the permittivity. The shifts are means along axis 3, for a field or a strain along it, and linearity is tested only there. Coordinations are Hoppe's effective ones.", "known_errors": ["Mean errors of r²SCAN+rVV10 against measurements at room temperature, with marks that were set beforehand: monoclinic and polar fluorites' static permittivity, 17% on 4 values (mark 25%); bulk yttria-stabilised zirconia's static permittivity, 21% on 4 values (mark 20%) and 44% on 1 change with doping, which misses; doped tetragonal and cubic films' static permittivity, 41% on 6 values (mark 25%), which misses; yttria-stabilised zirconia's optical permittivity, 9% on 1 value (mark 10%).", "For HfO2 and its alloys alone, the sizes were off by these amounts: static permittivity −31 to +145% (8 values).", "For ZrO2 and its alloys alone, the sizes were off by these amounts: static permittivity −11 to +27% (6 values); optical permittivity +9% (1 value).", "Laboratories differ by up to about half on these permittivities. Stiffnesses, piezoelectric constants, strained films and uncompensated vacancies weren't checked against measurements.", "Against denser k-meshes, in one or two doped cells, the semilocal permittivities, stiffnesses and e33 moved by 0.2% at most, and the shears' e by under 2%, but the one k-point splits tetragonal HfO2's two equal principal values by up to 6%.", "In 16 polar cells VASP, along our DFT code's patterns of shifts, differed on average by 2.9% in the ions' part of ε33, 3.7% in e33 and 0.6% in C33.", "In 3 doped hafnias, the standard deviation between two or three quasi-random arrangements was 0 to 2% in the monoclinic phase's mean static permittivity, 1 to 5% in the polar one's, 18 to 39% in the tetragonal one's and 7 to 43% in e33.", "In 5 doped zirconias, the standard deviation between two or three quasi-random arrangements was 0 to 1% in the monoclinic phase's mean static permittivity, 1 to 10% in the polar one's, 2 to 7% in the tetragonal one's and 3 to 32% in e33."], "doubts": ["Some of these results are doubtful; see the notes after them."], "phases": {"polar orthorhombic (Pca2₁)": {"not_found": "It distorted past our own limits for counting it as that phase, or changed its variant. It ended 0.44 Å rms from the pure polar phase, with 11 atoms over 0.7 Å from its sites, and 39% of the way to the tetragonal phase."}, "tetragonal (P4₂/nmc)": {"mean_static_permittivity": {"r²SCAN+rVV10": 27.2, "LDA": 26.4}, "static_permittivity's_principal_values": {"r²SCAN+rVV10": [17.6, 27.8, 36.2], "LDA": [18.1, 28.9, 32.4]}, "mean_optical_permittivity": {"r²SCAN+rVV10": 4.4, "LDA": 4.79}, "Hill_bulk_and_shear_moduli_GPa": {"r²SCAN+rVV10": [167, 49]}, "gap_eV": {"r²SCAN+rVV10": 4.69, "LDA": 4.11}, "lattice_constants_A": {"r²SCAN+rVV10": [5.299, 4.984, 5.02], "LDA": [5.228, 4.948, 4.977]}, "share_of_Hf_and_Zr_with_eight_bonds_of_those_that_vacancies_allow": {"r²SCAN+rVV10": 0.37, "LDA": 0.33}, "no_value": {"r²SCAN": "It distorted past our own limits for counting it as that phase. It ended 0.42 Å rms from the pure tetragonal phase, with 5 atoms over 0.7 Å from its sites, and 17% of the way to the Pbcn phase.", "PBEsol": "It distorted past our own limits for counting it as that phase. It ended 0.42 Å rms from the pure tetragonal phase, with 5 atoms over 0.7 Å from its sites, and 13% of the way to the polar phase.", "HSE06": "It distorted past our own limits for counting it as that phase. It ended 0.44 Å rms from the pure tetragonal phase, with 6 atoms over 0.7 Å from its sites, and 13% of the way to the monoclinic phase."}, "what_explains_them_in_r²SCAN+rVV10": {"volume_per_cation_site_A3": 33.14, "density_g_per_cm3": 9.343, "by_element": {"P": {"coordination": 4.0, "bond_A": 1.556, "bader_charge_e": 3.88, "mean_born_charge_e": 4.13, "shift_against_O_pm_per_MV_per_cm": 0.07}, "Hf": {"coordination": 6.1, "bond_A": 2.107, "bader_charge_e": 2.73, "mean_born_charge_e": 5.15, "shift_against_O_pm_per_MV_per_cm": 1.3}, "O": {"coordination": 2.6, "bond_A": 1.963, "bader_charge_e": -1.39, "mean_born_charge_e": -2.43}}, "largest_shear_stress_that_the_held_shape_leaves_GPa": 1.2, "anions'_mean_tetragonal_shift_along_a_b_c_A": [0.39, 0.02, 0.07], "vacancies'_and_guest_anions'_sites": [{"what": "cation vacancy", "bonded_sites": ["O", "O", "O", "O", "O", "O", "O", "O"], "nearest_dopant_A": 3.6}], "effective_polar_frequency_per_cm": 258, "ions'_part_of_the_permittivity_33": {"linear": 27.0, "between fields of ±1 MV/cm": 27.0}}}, "monoclinic (P2₁/c)": {"mean_static_permittivity": {"r²SCAN+rVV10": 16.9, "r²SCAN": 17.4, "PBEsol": 17.8, "LDA": 16.8}, "static_permittivity's_principal_values": {"r²SCAN+rVV10": [14.6, 16.5, 19.7], "r²SCAN": [14.9, 16.9, 20.4], "PBEsol": [15.4, 17.3, 20.6], "LDA": [14.6, 16.5, 19.3]}, "mean_optical_permittivity": {"r²SCAN+rVV10": 4.26, "r²SCAN": 4.23, "PBEsol": 4.61, "LDA": 4.64}, "Hill_bulk_and_shear_moduli_GPa": {"r²SCAN+rVV10": [181, 77]}, "gap_eV": {"r²SCAN+rVV10": 4.39, "r²SCAN": 4.42, "PBEsol": 3.86, "LDA": 3.81}, "lattice_constants_A": {"r²SCAN+rVV10": [5.301, 5.104, 5.121], "r²SCAN": [5.318, 5.123, 5.135], "PBEsol": [5.3, 5.11, 5.129], "LDA": [5.25, 5.06, 5.086]}, "no_value": {"HSE06": "It distorted past our own limits for counting it as that phase. It ended 0.36 Å rms from the pure monoclinic phase, with 8 atoms over 0.7 Å from its sites, and 16% of the way to the polar phase."}, "what_explains_them_in_r²SCAN+rVV10": {"angles_deg": [90.0, 90.0, 97.7], "volume_per_cation_site_A3": 34.33, "density_g_per_cm3": 9.019, "by_element": {"P": {"coordination": 4.0, "bond_A": 1.549, "bader_charge_e": 3.88, "mean_born_charge_e": 4.07, "shift_against_O_pm_per_MV_per_cm": 0.08}, "Hf": {"coordination": 6.3, "bond_A": 2.112, "bader_charge_e": 2.72, "mean_born_charge_e": 5.09, "shift_against_O_pm_per_MV_per_cm": 0.58}, "O": {"coordination": 2.6, "bond_A": 1.964, "bader_charge_e": -1.39, "mean_born_charge_e": -2.4}}, "largest_shear_stress_that_the_held_shape_leaves_GPa": 0.4, "vacancies'_and_guest_anions'_sites": [{"what": "cation vacancy", "bonded_sites": ["O", "O", "O", "O", "O", "O", "O"], "nearest_dopant_A": 3.4}], "effective_polar_frequency_per_cm": 340, "ions'_part_of_the_permittivity_33": {"linear": 12.5, "between fields of ±1 MV/cm": 12.6}}}}, "changes": {"from": "HfO2, stress-free", "the tetragonal phase's mean static permittivity": {"r²SCAN+rVV10": -52.4, "LDA": -29.8, "methods_agree_on_the_sign": "yes"}, "the monoclinic phase's mean static permittivity": {"r²SCAN+rVV10": -0.4, "r²SCAN": -0.2, "PBEsol": -0.4, "LDA": -0.7, "methods_agree_on_the_sign": "too close to tell"}}, "r²SCAN+rVV10_structure_of_the_tetragonal_phase": {"cell_A": [[10.597, 0.0, 0.0], [0.0, 9.968, 0.0], [0.0, 0.0, 10.04]], "fractional_positions": {"P": "0.9999 0.9725 0.0064; 0.2432 0.5132 0.2576; 0.4980 0.5076 0.4932; 0.5696 0.8345 0.8122", "Hf": "0.0119 0.9962 0.5146; 0.9976 0.2204 0.2352; 0.9875 0.2189 0.7654; 0.9775 0.4760 0.9888; 0.9976 0.4905 0.4870; 0.9880 0.7517 0.2589; 0.0177 0.7482 0.7539; 0.2700 0.0062 0.2633; 0.2602 0.9844 0.7553; 0.2493 0.2552 0.0237; 0.2380 0.2457 0.5271; 0.2321 0.4842 0.7737; 0.2511 0.7305 0.0108; 0.2494 0.7440 0.5005; 0.4883 0.0208 0.0189; 0.4955 0.9993 0.5216; 0.5108 0.2651 0.2709; 0.4946 0.2745 0.7343; 0.5014 0.5201 0.9815; 0.5042 0.7387 0.2624; 0.7300 0.9867 0.2581; 0.7128 0.2474 0.9728; 0.7524 0.2292 0.4924; 0.7629 0.4902 0.2400; 0.7605 0.5120 0.7197; 0.7620 0.7479 0.0040; 0.7867 0.7651 0.5189", "O": "0.1620 0.1305 0.1585; 0.0949 0.1563 0.4017; 0.1438 0.1172 0.6547; 0.0695 0.0629 0.9047; 0.0784 0.3497 0.1012; 0.1769 0.4265 0.3650; 0.0893 0.3645 0.6106; 0.1405 0.3282 0.8660; 0.1591 0.6046 0.1633; 0.0788 0.6601 0.4117; 0.1701 0.6275 0.6495; 0.0993 0.6039 0.9003; 0.0794 0.8732 0.0984; 0.1516 0.8891 0.3655; 0.1201 0.8677 0.6203; 0.1827 0.8321 0.8564; 0.4023 0.1520 0.1446; 0.3540 0.1336 0.3993; 0.3866 0.1241 0.6503; 0.3157 0.0979 0.9144; 0.3185 0.4145 0.1683; 0.4319 0.3898 0.4156; 0.3346 0.3673 0.6534; 0.3877 0.3661 0.9049; 0.4199 0.6589 0.1012; 0.3229 0.6234 0.3279; 0.4103 0.6094 0.5574; 0.3437 0.6088 0.8793; 0.3309 0.8967 0.1064; 0.4041 0.8710 0.3700; 0.3509 0.8824 0.6070; 0.4376 0.8817 0.8601; 0.6535 0.1207 0.1183; 0.5943 0.1050 0.3700; 0.6170 0.1617 0.6137; 0.5565 0.1578 0.8854; 0.5690 0.3787 0.1133; 0.6772 0.3448 0.3438; 0.5749 0.4298 0.6014; 0.6372 0.4085 0.8520; 0.6569 0.6200 0.1180; 0.5780 0.5811 0.3821; 0.6785 0.6528 0.6207; 0.5907 0.6861 0.8588; 0.5790 0.8851 0.1516; 0.6504 0.8605 0.4055; 0.5916 0.8812 0.6706; 0.6627 0.9074 0.9076; 0.9256 0.0656 0.1020; 0.8426 0.1352 0.3366; 0.9031 0.1439 0.5962; 0.8350 0.1580 0.8625; 0.8284 0.3643 0.0901; 0.9286 0.3913 0.3266; 0.8256 0.3975 0.5682; 0.9067 0.3965 0.8210; 0.9091 0.6135 0.1209; 0.8414 0.6334 0.3676; 0.9224 0.6203 0.6264; 0.8463 0.6342 0.8669; 0.8248 0.8391 0.1649; 0.9045 0.8908 0.3850; 0.8904 0.8755 0.6464; 0.9230 0.8706 0.9221"}}, "notes_on_the_results": {"doubts": ["In every method the tetragonal cell has distorted with the cell's own period, and only 33 to 37% of the Hf and Zr that could have eight bonds keep them. That can halve its permittivity."]}, "run_times": ["one phase's search with PET-MAD, and its r²SCAN+rVV10 relaxations in our DFT code, 6 runs (95 atoms): 838 to 1,997 s each on 8 vCPUs (AMD EPYC).", "r²SCAN+rVV10 relaxations and responses to fields and strains, for 2 phases, in our DFT code (95 atoms): 3,181 s on 16 vCPUs (AMD EPYC).", "the phases relaxed again in r²SCAN, in our DFT code, with steps from PET-MAD (95 atoms): 214 s on 8 vCPUs (AMD EPYC).", "r²SCAN relaxations and responses to fields and strains, for 1 phase, in our DFT code (95 atoms): 725 s on 16 vCPUs (AMD EPYC).", "the phases relaxed again in PBEsol, in our DFT code, with steps from PET-MAD (95 atoms): 192 s on 8 vCPUs (AMD EPYC).", "PBEsol relaxations and responses to fields and strains, for 1 phase, in our DFT code (95 atoms): 385 s on 16 vCPUs (AMD EPYC).", "the phases relaxed again in LDA, in our DFT code, with steps from PET-MAD (95 atoms): 205 s on 8 vCPUs (AMD EPYC).", "LDA relaxations and responses to fields and strains, for 2 phases, in our DFT code (95 atoms): 863 s on 16 vCPUs (AMD EPYC).", "HSE06 relaxations and responses to fields and strains, for 2 phases, in our DFT code (95 atoms): 236 s on one H200."]}